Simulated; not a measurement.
{"material": "amorphous SiO₂/largely crystalline HfO₂ with an oxide layer of 50% La and 50% Y", "family": "dipole layers between amorphous silica and largely crystalline hafnia", "design": {"dopant": "Y", "codopant": "La", "share": 50}, "added_cations_1e14_per_cm2": {"La": 3.63, "Y": 3.63}, "method": "Learned potentials made this structure. NEP89 quenched the two films, and PET-MAD relaxed them, and then, with every mass set to 25 u, melted the middle of the stack at 5000 K, held it at 3200 K for 4.5 ps, cooled it to 1400 K in 9 ps and then to 100 K, and relaxed it. r²SCAN at 500 eV (PAW, Γ point, dipole correction) then relaxed it for up to 12 steps, towards 0.12 eV/Å. Atoms tagged 0 stayed where the potentials put them, and those tagged 2 moved as one body. The undoped stacks' and crystalline oxides' values were calculated beforehand in the DFT code, with the same PAW files. A threshold shift is the vacuum step of a blank, which is the same stack with a layer of HfO₂, less this stack's.", "check_against_measurements": "This method missed its check: for six elements, differences between mean shifts were 0.32 V off, where 0.25 was allowed and predicting no change gives 0.44. That supports a large change's direction, and not its size. The other quantities are unchecked. Measured with Y alone, in other stacks: −0.14 V for 0.1 nm of its oxide, and −0.22 V for 0.7 nm (Zheng et al., IEEE Transactions on Electron Devices, 2022).", "limits": "There is no silicon channel, gate metal or fixed charge, and the layer was put at the interface by hand. The potentials have no explicit long-range electrostatics. PET-MAD's energies favour large dipoles more than r²SCAN's do, so it probably exaggerates differences between layers. The slab's free faces can set its gap. The melt's height is fixed by an assumed volume for each oxide, which the added thickness mostly repeats.", "note": "This is one small glass. Its step scatters from glass to glass by 0.6 to 1.2 V, depending on the layer, so only the mean of many is a prediction. A state's shares are as the DFT code divides it among the atoms, and another division would give other shares.", "zero_of_the_shifts": "The blank only adds HfO₂ to HfO₂, which should shift nothing, yet its vacuum step lies 0.26 ± 0.05 V from that of the stack with no layer, for an unknown cause. So the zero of these shifts is unsure by about that much, and those from the blank were mostly more negative than the measured ones.", "threshold_shift_of_all_cells_V": {"mean": -0.47, "standard_error": 0.073, "cells": 127, "mean_from_the_stack_with_no_layer": -0.209}, "r2SCAN": {"vacuum_step_hafnia_less_silica_eV": -1.6, "slab_gap_eV": 4.098, "highest_filled_state_shares": {"O": 0.88, "Si": 0.01, "Hf": 0.01, "La": 0.1, "Y": 0.01}, "lowest_empty_state_shares": {"O": 0.39, "Si": 0.0, "Hf": 0.61, "La": 0.0, "Y": 0.0}, "threshold_shift_V": 0.631, "largest_force_left_eV_per_angstrom": 0.324, "dopants": {"La": {"effective_coordination_number": 5.16, "oxygen_bond_angstrom": 2.426, "share_of_its_oxygens_on_Si": 0.38, "share_of_its_oxygens_on_Hf": 0.67}, "Y": {"effective_coordination_number": 5.37, "oxygen_bond_angstrom": 2.253, "share_of_its_oxygens_on_Si": 0.43, "share_of_its_oxygens_on_Hf": 0.67}}, "Si_O_Si_bridges": 41, "oxygens_on_one_Si": 14, "O_O_bonds": 0}, "structure_from_the_learned_potentials": {"cell_angstrom": [10.5, 10.5, 30.0], "elements": "O O O Si O O Si O O Si Si Si O O Si Si O Si O Si O Si Si Si O O Si O Si O O O Si Si O O Si O O Si O O Si O O O O O O O O O O Si O Si Si O O Si O O O O O O O O Si O O O O Hf Hf O O O O O O O O Hf Hf O O Hf O O O Hf O O O O Hf Hf O O O O Hf O Hf O O O Hf O Hf Hf O O O O O Hf Hf Hf O O O Hf Hf O O Hf O Hf O O O Hf O Hf O O O O Hf O Hf O O La La O O O O O O O O La La O Y O O Y Y Y", "tags": "01101111001111000100001000001101110101111011110100001100111001111000101021211221222121121211111111222211122221221211122112212211122222112112221111111111111111111111", "positions_angstrom": [[9.99, 1.163, 5.664], [6.659, 1.321, 11.022], [1.588, 9.002, 16.951], [6.334, 0.602, 7.454], [10.429, 8.62, 9.59], [7.32, 7.45, 12.826], [5.036, 4.082, 13.657], [2.15, 10.061, 12.21], [8.33, 4.993, 8.157], [7.31, 4.896, 9.421], [0.142, 1.812, 9.603], [4.505, 8.446, 10.233], [8.386, 9.788, 11.094], [0.251, 3.043, 10.646], [10.016, 8.405, 8.045], [2.273, 7.023, 7.274], [2.165, 5.665, 6.376], [6.998, 7.3, 11.232], [5.89, 4.426, 8.74], [10.462, 2.546, 6.453], [2.137, 4.033, 8.445], [7.879, 7.685, 6.231], [3.21, 6.141, 12.121], [8.198, 4.75, 6.54], [9.816, 9.944, 7.544], [5.176, 10.099, 6.902], [4.969, 8.501, 7.124], [7.59, 0.715, 6.436], [5.379, 1.574, 12.006], [6.52, 5.939, 10.473], [8.616, 7.689, 7.668], [3.903, 3.328, 14.62], [9.935, 4.431, 10.894], [9.439, 8.556, 10.842], [2.608, 6.528, 8.799], [8.365, 4.177, 10.451], [9.007, 10.452, 6.219], [2.198, 6.618, 13.291], [2.664, 5.068, 11.008], [7.764, 0.488, 10.183], [3.897, 1.424, 11.35], [3.49, 7.952, 6.68], [0.424, 8.064, 16.34], [10.154, 8.301, 12.241], [9.131, 1.262, 9.862], [5.63, 0.728, 13.356], [8.546, 9.016, 5.467], [9.92, 4.804, 12.456], [6.987, 0.029, 8.819], [0.841, 7.789, 7.323], [8.214, 6.169, 5.697], [1.482, 3.083, 6.092], [4.794, 8.798, 14.737], [3.423, 1.898, 15.488], [6.249, 7.796, 6.386], [5.566, 3.624, 7.341], [1.921, 5.236, 9.561], [0.469, 8.28, 14.695], [1.477, 0.924, 9.988], [2.477, 4.132, 6.861], [10.492, 2.224, 8.036], [6.257, 4.552, 14.615], [2.843, 0.677, 14.681], [3.593, 9.762, 10.065], [3.724, 7.405, 11.234], [5.664, 2.043, 7.654], [4.088, 3.887, 6.713], [4.992, 8.235, 8.713], [2.708, 0.325, 10.933], [6.736, 4.058, 6.293], [0.33, 5.449, 9.924], [9.41, 3.754, 6.11], [3.535, 0.405, 22.519], [8.998, 0.636, 20.351], [2.122, 5.662, 23.004], [2.275, 5.667, 20.884], [2.699, 9.146, 20.782], [8.743, 2.163, 24.484], [8.745, 9.159, 24.485], [0.069, 7.877, 19.57], [1.007, 0.412, 22.719], [6.258, 3.914, 22.719], [0.685, 9.163, 24.531], [6.135, 5.712, 18.973], [10.039, 0.412, 24.111], [8.774, 6.671, 14.797], [0.795, 6.469, 16.609], [2.123, 9.162, 23.004], [0.193, 0.037, 19.554], [8.744, 5.664, 24.486], [7.921, 9.799, 14.681], [8.57, 3.875, 20.374], [7.599, 2.102, 20.9], [7.986, 0.322, 18.606], [7.445, 5.694, 20.9], [5.362, 10.455, 19.47], [3.673, 7.207, 20.472], [5.88, 10.453, 15.161], [8.786, 7.406, 22.527], [3.493, 9.16, 24.477], [8.787, 0.407, 22.528], [0.684, 2.163, 24.532], [8.675, 0.031, 16.659], [5.393, 6.16, 17.104], [8.957, 8.338, 13.826], [6.259, 0.414, 22.719], [3.534, 3.909, 22.521], [1.006, 3.912, 22.716], [4.786, 7.412, 24.106], [9.845, 2.484, 19.696], [7.375, 9.163, 23.012], [2.121, 2.163, 23.004], [5.348, 7.712, 19.535], [5.932, 2.162, 24.532], [7.704, 7.201, 18.747], [4.689, 4.046, 18.404], [9.855, 5.42, 20.202], [4.786, 0.411, 24.104], [10.039, 3.911, 24.11], [1.571, 9.187, 18.962], [2.664, 0.436, 18.734], [1.008, 7.411, 22.718], [6.26, 7.414, 22.721], [3.471, 3.868, 20.273], [4.786, 3.912, 24.105], [5.933, 5.662, 24.533], [7.392, 1.495, 15.963], [6.656, 9.075, 18.876], [4.43, 5.448, 13.006], [7.373, 2.163, 23.011], [3.492, 2.16, 24.474], [3.493, 5.663, 24.476], [0.686, 5.661, 24.531], [10.039, 7.411, 24.11], [2.312, 2.178, 20.872], [8.853, 7.231, 20.389], [3.536, 7.408, 22.519], [7.386, 4.088, 18.761], [7.915, 9.177, 20.698], [8.784, 3.91, 22.528], [7.374, 5.663, 23.013], [5.933, 9.164, 24.532], [3.707, 0.638, 20.426], [9.485, 8.651, 16.781], [8.438, 7.355, 10.475], [6.335, 6.988, 15.232], [3.392, 4.82, 16.796], [2.488, 2.647, 16.564], [10.204, 1.147, 16.771], [5.949, 8.522, 10.98], [9.972, 3.98, 15.214], [4.777, 5.465, 20.478], [4.796, 1.366, 16.235], [5.58, 3.134, 12.475], [4.788, 2.325, 20.289], [8.293, 3.154, 14.449], [6.077, 2.073, 18.305], [2.636, 7.316, 18.784], [0.951, 5.916, 18.929], [2.077, 4.059, 18.707], [6.568, 9.368, 16.895], [2.571, 9.147, 14.024], [1.051, 1.934, 18.273], [0.232, 5.724, 14.262]]}, "structure_after_r2SCAN": {"cell_angstrom": [10.5, 10.5, 30.0], "elements": "O O O Si O O Si O O Si Si Si O O Si Si O Si O Si O Si Si Si O O Si O Si O O O Si Si O O Si O O Si O O Si O O O O O O O O O O Si O Si Si O O Si O O O O O O O O Si O O O O Hf Hf O O O O O O O O Hf Hf O O Hf O O O Hf O O O O Hf Hf O O O O Hf O Hf O O O Hf O Hf Hf O O O O O Hf Hf Hf O O O Hf Hf O O Hf O Hf O O O Hf O Hf O O O O Hf O Hf O O La La O O O O O O O O La La O Y O O Y Y Y", "tags": "01101111001111000100001000001101110101111011110100001100111001111000101021211221222121121211111111222211122221221211122112212211122222112112221111111111111111111111", "positions_angstrom": [[9.99, 1.163, 5.664], [6.638, 1.363, 10.97], [1.625, 9.46, 16.417], [6.334, 0.602, 7.454], [10.444, 8.617, 9.582], [7.266, 7.566, 12.649], [5.158, 4.247, 13.45], [2.125, 10.115, 12.074], [8.33, 4.993, 8.157], [7.31, 4.896, 9.421], [0.102, 1.796, 9.582], [4.398, 8.502, 10.179], [8.445, 9.81, 11.203], [0.217, 2.995, 10.661], [10.016, 8.405, 8.045], [2.273, 7.023, 7.274], [2.165, 5.665, 6.376], [6.878, 7.378, 11.085], [5.89, 4.426, 8.74], [10.462, 2.546, 6.453], [2.137, 4.033, 8.445], [7.879, 7.685, 6.231], [3.208, 6.219, 12.1], [8.198, 4.75, 6.54], [9.816, 9.944, 7.544], [5.176, 10.099, 6.902], [4.969, 8.501, 7.124], [7.59, 0.715, 6.436], [5.273, 1.751, 11.794], [6.485, 5.939, 10.458], [8.616, 7.689, 7.668], [3.98, 3.608, 14.445], [9.924, 4.387, 10.91], [9.39, 8.484, 10.757], [2.608, 6.528, 8.799], [8.36, 4.184, 10.44], [9.007, 10.452, 6.219], [2.182, 6.569, 13.302], [2.72, 5.087, 11.01], [7.74, 0.477, 10.2], [3.843, 1.505, 11.07], [3.49, 7.952, 6.68], [0.364, 8.546, 15.942], [10.023, 7.937, 12.108], [9.102, 1.233, 9.847], [5.401, 0.982, 13.188], [8.546, 9.016, 5.467], [9.849, 4.714, 12.483], [6.987, 0.029, 8.819], [0.841, 7.789, 7.323], [8.214, 6.169, 5.697], [1.482, 3.083, 6.092], [4.672, 9.099, 14.535], [3.264, 2.241, 15.194], [6.249, 7.796, 6.386], [5.566, 3.624, 7.341], [1.941, 5.231, 9.574], [0.269, 8.791, 14.33], [1.423, 0.907, 9.861], [2.477, 4.132, 6.861], [10.492, 2.224, 8.036], [6.465, 4.64, 14.302], [2.539, 1.21, 14.259], [3.501, 9.793, 9.896], [3.603, 7.5, 11.189], [5.664, 2.043, 7.654], [4.088, 3.887, 6.713], [4.992, 8.235, 8.713], [2.664, 0.367, 10.79], [6.736, 4.058, 6.293], [0.349, 5.42, 9.984], [9.41, 3.754, 6.11], [3.098, 0.806, 22.083], [8.646, 1.085, 19.956], [1.686, 6.062, 22.568], [1.844, 6.079, 20.444], [2.228, 9.569, 20.329], [8.307, 2.564, 24.048], [8.309, 9.56, 24.049], [-0.287, 8.3, 19.287], [0.571, 0.813, 22.283], [5.822, 4.314, 22.283], [0.249, 9.564, 24.095], [5.699, 6.098, 18.571], [9.602, 0.812, 23.675], [8.605, 7.277, 14.749], [0.702, 6.966, 16.196], [1.687, 9.562, 22.568], [-0.264, 0.48, 18.934], [8.308, 6.064, 24.05], [7.879, 10.266, 14.458], [8.159, 4.293, 19.943], [7.19, 2.509, 20.459], [7.58, 0.735, 18.301], [7.027, 6.076, 20.482], [4.921, 10.836, 19.04], [3.232, 7.619, 20.038], [5.772, 10.745, 14.958], [8.35, 7.807, 22.091], [3.057, 9.56, 24.041], [8.35, 0.808, 22.092], [0.248, 2.564, 24.096], [8.46, 0.377, 16.469], [5.026, 6.47, 16.664], [8.776, 8.741, 13.53], [5.823, 0.815, 22.283], [3.097, 4.31, 22.085], [0.569, 4.312, 22.28], [4.35, 7.812, 23.67], [9.456, 2.895, 19.297], [6.938, 9.564, 22.576], [1.685, 2.564, 22.568], [4.913, 8.086, 19.081], [5.496, 2.563, 24.096], [7.316, 7.583, 18.358], [4.27, 4.473, 18.04], [9.44, 5.818, 19.75], [4.35, 0.812, 23.668], [9.602, 4.312, 23.674], [1.158, 9.619, 18.478], [2.235, 0.865, 18.317], [0.572, 7.812, 22.282], [5.823, 7.814, 22.285], [3.068, 4.283, 19.832], [4.35, 4.312, 23.669], [5.497, 6.062, 24.097], [7.095, 1.809, 15.832], [6.266, 9.455, 18.56], [4.554, 5.698, 12.943], [6.937, 2.564, 22.575], [3.055, 2.561, 24.039], [3.057, 6.064, 24.04], [0.25, 6.062, 24.095], [9.602, 7.812, 23.674], [1.87, 2.588, 20.427], [8.474, 7.624, 19.979], [3.099, 7.808, 22.084], [7.0, 4.505, 18.322], [7.49, 9.56, 20.317], [8.347, 4.311, 22.092], [6.938, 6.063, 22.577], [5.497, 9.565, 24.096], [3.279, 1.043, 19.996], [9.599, 9.192, 16.714], [8.235, 7.526, 10.198], [6.178, 7.137, 14.867], [2.954, 5.253, 16.313], [2.312, 3.008, 16.244], [9.817, 1.753, 16.235], [5.827, 8.614, 10.951], [10.164, 4.593, 15.308], [4.351, 5.888, 20.098], [4.489, 1.483, 15.988], [5.407, 3.338, 12.147], [4.361, 2.721, 19.907], [8.685, 3.307, 14.573], [5.721, 2.474, 17.945], [2.211, 7.748, 18.364], [0.544, 6.335, 18.493], [1.651, 4.483, 18.284], [6.502, 9.629, 16.585], [2.515, 9.609, 14.059], [0.707, 2.426, 17.852], [0.072, 6.205, 13.941]]}, "run_times": ["melt and quench of 2 cells with the learned potential PET-MAD, 64 runs (164 atoms): 2,555 to 6,030 s each on 4 vCPUs (AMD EPYC, Intel Xeon).", "r²SCAN relaxation, 128 runs (164 atoms): 91 to 1,056 s each on 16 vCPUs (AMD EPYC, Intel Xeon).", "HSE06 single point, 4 runs (164 atoms): 394 to 1,043 s each on 16 vCPUs (AMD EPYC, Intel Xeon)."]}